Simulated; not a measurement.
{"formula": "Ag2BiTeO6", "space_group": "R-3", "property": "band gap", "method": {"name": "HSE06, without phonons or spin–orbit coupling", "program": "dft", "known_error": "In our tests HSE06 left no gap in two magnets that are measured to have one of about 1 eV or more."}, "notes": ["The calculation keeps the crystal's symmetry, so it could miss a gap that needs orbitals or charges to order, or atoms to pair.", "The remaining notes are on the crystal's structure and ground state.", "Without a U, r²SCAN can turn an insulating oxide or halide with moments into a metal.", "r²SCAN can give a metal moments that are too large, or that the real one lacks, and can choose the wrong order."], "caution": "The crystal's structure or ground state is in some doubt; see the notes after the results.", "values": {"band_gap_eV": 0.0, "sizes_of_the_largest_moments_within_atomic_spheres_μB": {"O": 0.12}}, "structure": {"cell": {"a": 5.718, "c": 14.117}, "sites": [["Ag", "6c", 0, 0, 0.25], ["Bi", "3a", 0, 0, 0], ["Te", "3b", 0, 0, 0.5], ["O", "18f", 0.0347, 0.4124, 0.2452]], "relaxed_in": "r²SCAN", "starting_structure": "a calculated one from the Alexandria database"}, "ground_state": {"method": "r²SCAN", "program": "dft", "energy_above_hull_meV_per_atom": 77, "band_gap_eV": 0.0, "band_gap_with_spin_orbit_eV": 0.0, "magnetic_order": "ferromagnetic", "kind_of_order_is_decided_in_this_method": false}, "notes_on_the_results": {"notes": ["It isn't counted as a half-metal in HSE06: the majority spin has a gap of 2.83 eV, but the Fermi level lies at or beyond its lower edge.", "The remaining notes are on the crystal's structure and ground state.", "The magnetic order is undecided, since the lowest states are too close to rank with confidence."]}, "run_times": {"this_property": ["HSE06 single point with band energies (10 atoms, 5×5×5 k-mesh, bands at 8 k-points, spin-polarised): 70 s on 16 vCPUs (AMD EPYC).", "PBEsol+U single point (10 atoms, 16 k-points, spin-polarised): 6 s on 4 vCPUs (AMD EPYC).", "HSE06 single point (10 atoms, 5×5×5 k-mesh, spin-polarised): 39 s on 16 vCPUs (AMD EPYC).", "Together these used 29 vCPU-minutes."]}}